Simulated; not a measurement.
{"formula": "Hf10FeSnSb4", "space_group": "I422", "property": "relaxed structure and formation energy", "method": {"name": "r²SCAN", "program": "dft", "known_error": "On magnetic metals in our tests, it missed measured formation enthalpies by 0.08 eV per atom and volumes by 2% on average. Its competing phases and elements may have used any of our builds. Put on one zero, their energies agreed within 0.13 meV per atom in nine of ten, but about one magnetic run in fifty ended in another state."}, "notes": ["A learned potential took the relaxation's first steps, and DFT finished it. No distortion of lower symmetry was looked for, except any that an order of spins or orbitals brings, so the crystal may be unstable against one.", "The values with spin–orbit coupling rest on a further run, with no atom moved and the spins started along c. All the others leave it out.", "The hull is built from a list of measured and predicted phases of these elements, in the same method. Most of those were relaxed by a learned potential and then loosely by DFT, which in a few left the potential's cell as it was.", "In our tests the cohesive energies of 22 transition metals missed by 0.4 eV per atom on average, and a compound carries its elements' errors in proportion.", "The states at the Fermi level are averaged over about 0.1 eV.", "A label such as Hf1 counts that element's sites, in the structure's order.", "Our list of phases has no other structure of this formula, so none was compared.", "r²SCAN puts the magnetic metals Cr, Fe and Co too low in energy beside many of their compounds, so one that has been made can seem unstable, most of all where that element is among its competing phases. In our tests, the formation energies of CoSb, Co₂P, Zr₂Co, HfCo₂, FeGe, FeSi and Cr₃Si lay about 0.1 to 0.2 eV per atom above measured ones, but those of Pt's alloys with Cr or Fe (CrPt₃, FePt, FePt₃ and Fe₃Pt) lay about as far below. r²SCAN puts grey tin, the reference for Sn, about 0.1 eV per atom too far below white tin, the metal (against the real difference in Mehl et al., arXiv:2010.07168). So a metal's formation energy can be about 0.1 eV too high for each Sn atom, as our fit to measured intermetallics also finds, with a wide scatter. That changes its energy above the hull only where elemental Sn is a competing phase.", "r²SCAN can give a metal moments that are too large, or that the real one lacks, and can choose the wrong order."], "structure": {"cell": {"a": 10.977, "c": 5.57}, "sites": [["Hf", "4c", 0, 0.5, 0], ["Hf", "16k", 0.0759, 0.2165, 0.2388], ["Fe", "2a", 0, 0, 0], ["Sn", "2b", 0, 0, 0.5], ["Sb", "8j", 0.1639, 0.6639, 0.25]], "relaxed_in": "r²SCAN", "before_relaxation": {"source": "a calculated one, made by putting other elements into a structure from the Materials Project or the Crystallography Open Database and relaxing it with the learned potential PET-OMat", "space_group": "I422", "cell": {"a": 11.042, "c": 5.523}, "sites": [["Hf", "4c", 0, 0.5, 0], ["Hf", "16k", 0.0756, 0.2159, 0.238], ["Fe", "2a", 0, 0, 0], ["Sn", "2b", 0, 0, 0.5], ["Sb", "8j", 0.1643, 0.6643, 0.25]]}}, "values": {"formation_energy_eV_per_atom": -0.484, "energy_above_hull_meV_per_atom": 3, "cohesive_energy_eV_per_atom": 5.59, "band_gap_eV": 0.0, "states_at_fermi_level_per_eV_per_atom": 0.63, "unenhanced_sommerfeld_coefficient_mJ_per_K2_per_mol_of_atoms": 1.49, "density_g_per_cm3": 12.11, "volume_Å3_per_atom": 20.97, "magnetic_order": "antiferromagnetic", "kind_of_order_is_decided_in_this_method": true, "net_moment_μB_per_formula_unit": 0.0, "formation_energy_with_spin_orbit_eV_per_atom": -0.488, "band_gap_with_spin_orbit_eV": 0.0, "states_at_fermi_level_with_spin_orbit_per_eV_per_atom": 0.64, "dimensions_of_bonding": 3, "is_polar": false, "nearest_neighbours_Å": {"Fe–Sn": 2.79, "Hf–Hf": 2.79, "Hf–Fe": 2.85, "Hf–Sb": 2.9}, "neighbours": {"Hf1": "10 Hf (2 at 2.79, 4 at 3.49 and 4 at 3.54 Å) and 4 Sb at 2.90 Å", "Hf2": "1 Fe at 2.85 Å, 1 Sn at 2.91 Å, 4 Sb at 2.91 to 3.28 Å and 9 Hf at 3.14 to 3.64 Å", "Fe": "2 Sn at 2.79 Å and 8 Hf at 2.85 Å", "Sn": "2 Fe at 2.79 Å and 8 Hf at 2.91 Å", "Sb": "10 Hf at 2.90 to 3.28 Å"}, "shortest_distances_of_other_pairs_Å": {"Sb–Sb": 3.86}, "lowest_mixture_of_other_formulas": [{"formula": "Hf5Sb3", "space_group": "I4/mcm", "share_of_atoms": 0.487, "formation_energy_eV_per_atom": -0.557, "structure_is_by_analogy": true}, {"formula": "Hf6FeSb2", "space_group": "P-62m", "share_of_atoms": 0.303, "formation_energy_eV_per_atom": -0.441, "structure_is_from": "the Materials Project"}, {"formula": "Hf5Sn3", "space_group": "P6_3/mcm", "share_of_atoms": 0.167, "formation_energy_eV_per_atom": -0.433, "structure_is_from": "the Materials Project"}, {"formula": "HfFe2", "space_group": "Fd-3m", "share_of_atoms": 0.043, "formation_energy_eV_per_atom": -0.256, "structure_is_from": "the Materials Project"}], "energy_above_that_mixture_meV_per_atom": 3}, "notes_on_the_results": {"notes": ["The formation energy is relative to hcp Hf, ferromagnetic bcc Fe, grey Sn and rhombohedral Sb."]}, "run_times": {"relaxation_and_ground_state": ["The learned potential PET-OMat, first guess at the structure, which DFT may not use (16 atoms): 7 s on 4 vCPUs (Intel Xeon).", "r²SCAN single point, 2 runs (16 atoms): 31 s (32 k-points, spin-polarised) and 48 s (160 k-points, light settings) on 4 vCPUs (Intel Xeon).", "r²SCAN single point, 8 runs (spin-polarised): from 13 s (16 atoms, 160 k-points, light settings) to 5.2 min (64 atoms, 48 k-points, light settings) on 16 vCPUs, summing to 16 min.", "r²SCAN relaxation (16 atoms, 160 k-points, spin-polarised, 5 steps): 63 s on 16 vCPUs (Intel Xeon).", "r²SCAN single point with band energies (32 atoms, 160 k-points, bands at 84 k-points, spin-polarised): 5.5 min on 16 vCPUs (AMD EPYC).", "r²SCAN single point with density of states (32 atoms, 48 k-points, 384-point k-mesh for the density of states, spin-polarised): 5.0 min on 16 vCPUs (Intel Xeon).", "r²SCAN+SOC single point with density of states (32 atoms, 48 k-points, 384-point k-mesh for the density of states): 17 min on 16 vCPUs (Intel Xeon).", "Together these used 12 vCPU-hours."]}}